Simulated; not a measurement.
{"formula": "Ba2Ge", "space_group": "Pnma", "property": "Seebeck coefficient against doping and temperature", "of": {"carriers": "holes"}, "method": {"name": "Boltzmann equation at a constant relaxation time, on r²SCAN's bands with spin–orbit coupling", "program": "The DFT code and BoltzTraP2 26.3.1", "known_error": "In our tests on 18 doped crystals with gaps under 1 eV in r²SCAN, it missed 76 measured coefficients by 24 μV/K in the median, and nine in ten by under 100. Our checks add no k-points between the lines that a note describes, so a value can occasionally be off by several times what they show, above all where many bands cross near an edge, as in a supercell."}, "notes": ["The undoped values hang on the gap, and the coefficient above all on the assumption that electrons and holes have the same relaxation time.", "Each mass is that of one parabolic band with as many holes and the same conductivity or Seebeck coefficient. Those are of the holes alone, and count the undoped crystal's own among them.", "The values without an axis are for grains of all orientations side by side.", "While one sign of carrier conducts, the coefficient depends on how the relaxation time changes with energy, and not on its length. The second set of values has scattering in proportion to the density of states, which in doped crystals missed measurements by more, nearly always falling short, and sometimes had the wrong sign.", "Doping only moves the Fermi level in the static crystal's bands, which is crude at 10²¹ per cm³. Phonon drag and polarons are left out, and whether the crystal can be so doped or so heated isn't calculated."], "caution": "Some of these results are doubtful; see the notes after them.", "structure": {"cell": {"a": 8.485, "b": 5.443, "c": 10.143}, "sites": [["Ba", "4c", 0.0173, 0.25, 0.1716], ["Ba", "4c", 0.1466, 0.25, 0.5846], ["Ge", "4c", 0.2491, 0.25, 0.9017]], "relaxed_in": "r²SCAN", "starting_structure": "a measured one from the Crystallography Open Database"}, "values": {"net_doping_per_cm3": [1e+18, 1e+19, 1e+20, 1e+21], "seebeck_coefficient_microvolt_per_K": {"300 K": [371, 237, 86, 62], "600 K": [12, 212, 184, 106], "900 K": [-30, 21, 222, 142]}, "seebeck_coefficient_with_scattering_by_density_of_states_microvolt_per_K": {"300 K": [257, 193, 41, -47], "600 K": [-104, 58, 88, -42], "900 K": [-99, -83, 62, -6]}, "seebeck_coefficient_by_axis_microvolt_per_K": {"a": {"300 K": [314, 254, 104, 79], "600 K": [-74, 168, 222, 126], "900 K": [-64, -14, 240, 158]}, "b": {"300 K": [380, 228, 76, 53], "600 K": [65, 226, 163, 91], "900 K": [7, 56, 210, 127]}, "c": {"300 K": [389, 267, 106, null], "600 K": [null, 215, 209, null], "900 K": [null, null, 234, null]}}, "conductivity_over_relaxation_time_1e18_per_ohm_m_s": {"300 K": [0.065, 0.57, 4.9, 25], "600 K": [0.47, 0.62, 3.9, 21], "900 K": [1.6, 1.5, 2.9, 17]}, "conductivity_over_relaxation_time_by_axis_1e18_per_ohm_m_s": {"a": {"300 K": [0.031, 0.26, 2.6, 22], "600 K": [0.37, 0.39, 2.4, 18], "900 K": [1.3, 1.2, 2.1, 14]}, "b": {"300 K": [0.14, 1.2, 9.4, 36], "600 K": [0.78, 1.2, 7.0, 31], "900 K": [2.4, 2.4, 4.9, 25]}, "c": {"300 K": [0.025, 0.23, 2.6, null], "600 K": [0.26, 0.33, 2.2, null], "900 K": [1.1, 1.0, 1.8, null]}}, "undoped_seebeck_coefficient_microvolt_per_K": {"300 K": -47, "600 K": -20, "900 K": -36}, "undoped_seebeck_coefficient_with_scattering_by_density_of_states_microvolt_per_K": {"300 K": -222, "600 K": -119, "900 K": -100}, "undoped_seebeck_coefficient_by_axis_microvolt_per_K": {"a": {"300 K": -240, "600 K": -102, "900 K": -69}, "b": {"300 K": 54, "600 K": 34, "900 K": 2}, "c": {"300 K": -95, "600 K": -60, "900 K": null}}, "undoped_conductivity_over_relaxation_time_1e18_per_ohm_m_s": {"300 K": 0.03, "600 K": 0.48, "900 K": 1.6}, "undoped_conductivity_over_relaxation_time_by_axis_1e18_per_ohm_m_s": {"a": {"300 K": 0.024, "600 K": 0.38, "900 K": 1.3}, "b": {"300 K": 0.053, "600 K": 0.78, "900 K": 2.4}, "c": {"300 K": 0.013, "600 K": 0.27, "900 K": 1.1}}, "undoped_carriers_of_each_sign_per_cm3": {"300 K": 2.1e+17, "600 K": 4.4e+18, "900 K": 2e+19}, "fermi_level_below_the_valence_band_top_eV": {"300 K": [-0.07, 0.0, 0.11, 0.29], "600 K": [-0.12, -0.07, 0.06, 0.25], "900 K": [-0.15, -0.13, -0.02, 0.2]}, "conductivity_mass_in_electron_masses": {"300 K": [0.48, 0.49, 0.58, 1.1], "600 K": [0.63, 0.63, 0.73, 1.3], "900 K": [1.0, 1.0, 1.1, 1.7]}, "seebeck_mass_in_electron_masses": {"300 K": [0.62, 0.61, 0.65, 2.1], "600 K": [0.77, 0.78, 0.91, 1.9], "900 K": [1.2, 1.2, 1.3, 1.9]}, "highest_power_factor_over_relaxation_time_1e10_W_per_m_K2_s": {"300 K": 9.8, "600 K": 23, "900 K": 34}, "doping_at_that_power_factor_per_cm3": {"300 K": 1e+21, "600 K": 1e+21, "900 K": 1e+21}, "seebeck_coefficient_at_that_power_factor_microvolt_per_K": {"300 K": 62, "600 K": 106, "900 K": 142}, "with_a_coefficient_of_at_least_100_microvolt_per_K": {"highest_power_factor_over_relaxation_time_1e10_W_per_m_K2_s": {"300 K": 4.0}, "doping_at_that_power_factor_per_cm3": {"300 K": 4e+19}, "seebeck_coefficient_at_that_power_factor_microvolt_per_K": {"300 K": 143}}, "gap_of_these_bands_eV": 0.19}, "ground_state": {"method": "r²SCAN", "program": "dft", "energy_above_hull_meV_per_atom": 0, "magnetic_order": "none"}, "notes_on_the_results": {"notes": ["The undoped crystal's own electrons and holes change the coefficient by 10 μV/K or more up to 10¹⁸ per cm³ at 300 K, up to 10¹⁹ at 600 K and up to 10²⁰ at 900 K, and the second set's often at heavier doping and lower temperature too. Those values, of which some even have their sign reversed, hang on the gap, and on giving electrons and holes the same relaxation time. r²SCAN usually makes a gap too narrow. HSE06 gives these bands a gap of 0.33 eV.", "The bands have a gap of 0.19 eV, against a gap of 0.19 eV without spin–orbit coupling.", "Within 0.3 eV of their top, the valence bands have maxima at Γ (one valley), at a point near k = (0, 0.4, 0) (2 valleys, 0.18 eV lower) and at a point near k = (0.15, 0, 0.33) (4 valleys, 0.26 eV lower). Here k is in the reciprocal axes of the conventional cell. Valleys with a barrier of under 15 meV between them count as one. Where two bands cross, the interpolation can make the crossing look like a valley.", "The sums count the calculated bands' states within 1.2 eV of the band edges, with BoltzTraP2's limit on the Fermi function's argument (fd._FD_XMAX) set to 60. For the second set, our script finds the mean squared velocity at each energy in bins of 0.005 meV, on up to eight randomly shifted k-meshes.", "BoltzTraP2 interpolated the bands from 307 k-points that symmetry leaves distinct, and misses further points near the edges by about 2 meV. The crystal's lattice planes lie up to 10.1 Å apart, so each k-point near a band edge was put on a line of 12 across the zone, at right angles to those planes. As a check, the sums were repeated with lines of half as many, and with a Fourier series that is smoother from one line to the next, and on a coarser mesh of the interpolated bands, each time with other random shifts. That changes the given tables of Seebeck coefficients and conductivities by 5% or less, with a coefficient's size taken as at least 86 μV/K and at most 500. Any that it changes by over 5%, or doesn't give, is null, as is an axis's coefficient wherever its conductivity is. So is any mass or power factor that rests on one, or itself changes by over 10%, or whose best doping isn't settled.", "The highest power factor is sought among the dopings of 10¹⁷ to 10²¹ per cm³ that give the coefficient the carriers' own sign, and leave the Fermi level within 0.5 eV of the gap. At 300, 600 and 900 K it is still rising at one of those limits. At 300 K its coefficient is under 100 μV/K in size, so the carriers' own conduction of heat would leave a poor thermoelectric.", "The remaining notes are on the crystal's structure and ground state.", "In r²SCAN, a gap as narrow as this crystal's is often half the real one, or less."]}, "run_times": {"this_property": ["r²SCAN+SOC single point with band energies, 5 runs (12 atoms, 54 k-points): from 21 s (bands at 4 k-points) to 1.8 min (bands at 204 k-points) on 16 vCPUs, summing to 4.3 min.", "BoltzTraP2, band interpolation and Boltzmann transport, 4 runs (12 atoms, 17 bands): from 22 s (199 irreducible k-points) to 44 s (307 irreducible k-points) on 4 vCPUs (AMD EPYC), summing to 1.9 min.", "BoltzTraP2, band interpolation and search for valleys (12 atoms, 17 bands, 109 irreducible k-points): 4 s on 4 vCPUs (AMD EPYC).", "Together these used 77 vCPU-minutes."]}}